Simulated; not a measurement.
{"formula": "Er2Ti2O7", "space_group": "Fd-3m", "property": "relaxed structure and formation energy", "method": {"name": "r²SCAN", "program": "our DFT code", "known_error": "On compounds of trivalent lanthanides with 4f in the core in our tests, it missed measured volumes by 1.5% and five formation enthalpies by 0.1 eV per atom on average. Its competing phases and elements may have used any of our builds. Put on one zero, their energies agreed within 0.13 meV per atom in nine of ten, but about one magnetic run in fifty ended in another state."}, "notes": ["A learned potential took the relaxation's first steps, and DFT finished it. No distortion of lower symmetry was looked for, except any that an order of spins or orbitals brings, so the crystal may be unstable against one.", "The hull is built from a list of measured and predicted phases of these elements, in the same method. Most of those were relaxed by a learned potential and then loosely by DFT, which in a few left the potential's cell as it was.", "A label such as O1 counts that element's sites, in the structure's order.", "Er is calculated as trivalent, with its 4f electrons held in the core, so their moment and levels are left out. Its PAW file is pslibrary's, regenerated with an added f projector that was set by agreement with VASP.", "Holding 4f in the core leaves false steps in formation energy from one lanthanide to the next. In our tests against measurement, and relative to La₂O₃, the sesquioxides in plain r²SCAN are bound too weakly by 0.4 eV for each Pr, 0.25 for Nd and 0.1 for Sm, and too strongly by up to 0.1 for Tb to Er and 0.2 for Tm. Gd's and Lu's, with 4f in the valence, are 0.15 and 0.2 too weak on that scale. The steps are smaller in alloys. The energy above the hull mostly cancels these steps. A frozen 4f shell overstates the lanthanides' contraction. In our r²SCAN tests against measured cells, insulators' volumes were typically 2% too large with Pr or Nd and 1 to 2% too small with Dy to Tm, against 0.5% too large with Y, La or Lu.", "The gap in r²SCAN is usually too narrow, but the 4f levels that are left out, above all Pr's and Tb's, can really lie inside a wide gap, and make the real one narrower still."], "structure": {"origin_choice": 2, "cell": {"a": 10.027}, "sites": [["Er", "16c", 0, 0, 0], ["Ti", "16d", 0.5, 0.5, 0.5], ["O", "8a", 0.125, 0.125, 0.125], ["O", "48f", 0.4185, 0.125, 0.125]], "relaxed_in": "r²SCAN", "before_relaxation": {"source": "a calculated one from the Materials Project", "space_group": "Fd-3m", "origin_choice": 2, "cell": {"a": 10.036}, "sites": [["Er", "16c", 0, 0, 0], ["Ti", "16d", 0.5, 0.5, 0.5], ["O", "8a", 0.125, 0.125, 0.125], ["O", "48f", 0.4182, 0.125, 0.125]]}}, "values": {"formation_energy_eV_per_atom": -3.678, "energy_above_hull_meV_per_atom": 0, "band_gap_eV": 3.26, "gap_is_direct": false, "least_direct_gap_eV": 3.27, "density_g_per_cm3": 7.14, "volume_Å3_per_atom": 11.46, "magnetic_order_without_4f_moments": "none", "dimensions_of_bonding": 3, "is_polar": false, "nearest_neighbours_Å": {"Ti–O": 1.95, "Er–O": 2.17}, "neighbours": {"Er": "8 O (2 at 2.17 and 6 at 2.45 Å, the nearest two 180° apart)", "Ti": "6 O at 1.95 Å [TiO₆ octahedron, angles 83 to 97°]", "O1": "4 Er at 2.17 Å", "O2": "2 Ti at 1.95 Å (130° apart) and 2 Er at 2.45 Å"}, "shortest_distances_of_other_pairs_Å": {"Er–Er": 3.55, "Er–Ti": 3.55, "Ti–Ti": 3.55}, "lowest_mixture_of_other_formulas": [{"formula": "Er2Ti4O11", "space_group": "C2/c", "share_of_atoms": 0.515, "formation_energy_eV_per_atom": -3.552, "structure_is_by_analogy": true}, {"formula": "Er2TiO5", "space_group": "Pnma", "share_of_atoms": 0.485, "formation_energy_eV_per_atom": -3.794, "structure_is_from": "the Materials Project"}], "energy_above_that_mixture_meV_per_atom": -8}, "measured": ["The measured magnetic order is antiferromagnetic, in the ψ2 pattern, with k = 0, at 0.3 K, by neutron diffraction, on a single crystal (Cao et al., arXiv:1008.3069, 2010). The calculation holds the 4f electrons of Er in the core, and so leaves out their moments.", "The measured ordered moment of its Er atoms is 3.25 ± 0.2 μB, at 0.3 K, by neutron diffraction, on a single crystal (Cao et al., arXiv:1008.3069, 2010). The calculation holds the 4f electrons of Er in the core, and so leaves out their moments.", "The measured Néel temperature is 1.23 K, from the specific heat's peak, on a single crystal (Dalmas de Réotier et al., arXiv:1209.6153, 2012). The calculation holds the 4f electrons of Er in the core, and so leaves out their moments.", "The measured effective moment of the f ion is 9.55 μB, fitted above 30 K, by magnetic susceptibility, on a single crystal (Dalmas de Réotier et al., arXiv:1209.6153, 2012).", "The measured bulk modulus is 220 ± 13 GPa, by high-pressure x-ray diffraction, on a polycrystal (Modak et al., arXiv:2406.04128, 2024).", "The measured heat capacity is 19.91 J/(K·mol of atoms), at 298.15 K, by adiabatic calorimetry (Bissengaliyeva et al., Journal of Chemical & Engineering Data, 2022).", "A real order can be non-collinear, or repeat over a longer distance than any of the few arrangements that are calculated.", "Measured: density 7000 kg/m³.", "Measured: density 7000 kg/m³, or 7 g/cm³."], "notes_on_the_results": {"notes": ["Through its 8 O, Er shares edges with 6 Er and 6 Ti. Through its 6 O, Ti shares edges with 6 Er, and corners with 6 Ti (Ti–O–Ti 130°).", "The formation energy is relative to hcp Er (taken without spin, though weak 5d moments would lower that metal by about 20 meV per atom in r²SCAN with 4f frozen), ω-Ti (lower in r²SCAN than its usual form) and O₂ molecules.", "Learned potentials relaxed some other structures of this formula and put them higher, and DFT didn't calculate them, so one may still be lower. The nearest are in space groups C2/m and Cmc2_1, and are estimated to lie about 30 and 60 meV per atom higher.", "The relaxed crystal is itself among the listed phases, one from the Materials Project, and the Materials Project or the COD lists a sample in its space group.", "No moments survive from a start with parallel spins.", "The band gap is indirect, from X to Γ. The least direct gap lies at Γ."]}, "run_times": {"relaxation_and_ground_state": ["The learned potential PET-OMat, first guess at the structure, which DFT may not use (22 atoms): 10 s on 4 vCPUs (AMD EPYC).", "Our DFT code, r²SCAN single point, 2 runs (22 atoms): 13 s (4×4×4 k-mesh, spin-polarised) and 14 s (6×6×6 k-mesh) on 4 vCPUs (AMD EPYC).", "Our DFT code, r²SCAN relaxation (22 atoms, 4×4×4 k-mesh, 5 steps): 16 s on 4 vCPUs (AMD EPYC).", "Our DFT code, r²SCAN single point with band energies, 2 runs (22 atoms, 4×4×4 k-mesh): 11 s (bands at 5 k-points) and 14 s (bands at 20 k-points) on 4 vCPUs (AMD EPYC).", "Together these used 5.2 vCPU-minutes."]}}